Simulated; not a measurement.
{"formula": "Cu2BeSnSe4", "space_group": "I-4", "property": "point defect", "of": {"defect": "Cu vacancy", "site": ["Cu", "2a", 0, 0, 0]}, "method": {"name": "DD-RSH-CAM supercell at one k-point, with the atoms held where r²SCAN left them after a search in PBEsol, and corrected for its size", "program": "VASP 6.6.1, with our DFT code for the band gap and the permittivities, and pydefect 0.10.1 for the correction"}, "notes": ["Those differ slightly, which adds to the error of any difference between the runs, and can by itself fail a check.", "A shallow level's depth isn't the hybrid's own, since the model takes its mass and permittivity from the study in r²SCAN.", "The remaining notes are on the crystal's structure and ground state.", "r²SCAN puts Cu's and Ag's filled d levels too high, so such a compound's gap is typically 0.6 to 1.1 eV too narrow, and can close."], "caution": "Some of these results are doubtful; see the notes after them.", "structure": {"cell": {"a": 5.593, "c": 11.016}, "sites": [["Cu", "2a", 0, 0, 0], ["Cu", "2c", 0, 0.5, 0.25], ["Be", "2b", 0, 0, 0.5], ["Sn", "2d", 0, 0.5, 0.75], ["Se", "8g", 0.224, 0.2507, 0.3871]], "relaxed_in": "r²SCAN", "starting_structure": "a calculated one, made by putting other elements into a structure from the Materials Project or the Crystallography Open Database and relaxing it with the learned potential PET-OMat"}, "values": {"host_band_gap_eV": 1.53, "stable_charges": [0, -1], "transition_levels": [{"charges": "0/-1", "above_valence_band_eV": 0.06, "below_conduction_band_eV": 1.48, "kind": "shallow acceptor"}]}, "ground_state": {"method": "r²SCAN", "program": "our DFT code", "energy_above_hull_meV_per_atom": 18, "magnetic_order": "none"}, "notes_on_the_results": {"notes": ["Charges from +1 to −1 were calculated, in a supercell of 48 atoms whose images lie 10.4 Å apart. There, at one mean-value k-point, away from Γ, VASP relaxed seven defect structures with PBEsol, and then, with r²SCAN, the best at each charge that the defect held. A relaxation stops, often at its first step in the second functional, once it is predicted to gain under 4 meV more in the first or 8 meV in the second, and that gain is counted. One that runs out of steps may have up to 50 meV left. The size correction (after Kumagai and Oba) uses a static permittivity of 11.9 to 12.5 by axis, from our DFT code's perturbation theory with r²SCAN. That functional gives this crystal a direct gap of only 0.48 eV, so the permittivity is a rough one, from a coarse k-mesh that avoids the points of high symmetry. Of two sites it is on the one that is lowest at a charge of −1, by 0.03 eV in PBEsol. Its other charges were started only there, and on another site its levels may differ.", "VASP then ran DD-RSH-CAM on two of the defect's structures and on the perfect cell, with the atoms held. Those are the states that were stable in r²SCAN or might become so, and the hybrid hasn't tested any other charge. The valence-band top is the perfect cell's highest level, moved by r²SCAN's step from its k-point to the true top, and the gap of 1.5 eV is DD-RSH-CAM's by our DFT code. These values leave out spin–orbit coupling, which narrows the ground state's gap by 0.03 eV. DD-RSH-CAM's share of exact exchange falls from 100% at short range to 9% at long range, which is the inverse of the crystal's electronic permittivity, and is half way between at 0.4 Å. In our tests DD-RSH-CAM gives Cu₂O its measured gap, but makes those of CuCl, CuBr and CuI 0.5 to 0.8 eV too wide.", "As the Fermi level rises through the gap, the defect's charge goes from 0 to −1. (0/−1) is shallow: no deeper state of its hole was found, and a hydrogen-like model with a calculated band mass of 0.61 free-electron masses binds it by roughly 0.056 eV. No positive state was found to be stable in the gap.", "Counting from the valence-band top, the study from r²SCAN's energies, in HSE06's gap of 1.2 eV, has (0/−1) shallow, about 0.056 eV from the valence-band top by a hydrogen-like model.", "At a charge of −1, its 4 nearest Se (at first 2.42 Å away) move about 0.05 Å inwards.", "In DD-RSH-CAM some of the charge is in a band at a charge of 0, so that state is left out.", "These further numbers aren't settled. A state at a charge of 0 isn't counted, since some of the charge is in a band. If it is counted, then by DD-RSH-CAM's own states, at 0 and −1, (0/−1) lies 0.19 eV above the valence-band top. The energy of so spread a hole depends on the cell. At its one k-point, the perfect crystal's highest filled level lies 0.14 eV below the valence-band top, and the hole gains up to 0.17 eV by exchange with itself."], "on_the_method": {"known_error": "This sort of defect wasn't checked systematically, but donors' levels deeper than 0.1 eV were 0.4 eV from measured ones on average, and anion vacancies' 0.2 eV."}}, "run_times": {"this_property": ["Our DFT code, r²SCAN DFPT permittivity and Born charges with their ground state (8 atoms, 245 k-points, further k-points of its own for the field's response): 88 s on 16 vCPUs (AMD EPYC).", "Our DFT code, RPA@r²SCAN dielectric matrix at one q-point with its ground state (8 atoms, 4 k-points, 719 empty bands, 150 eV screening cutoff): 12 s on 16 vCPUs (AMD EPYC).", "Our DFT code, DD-RSH-CAM single point (8 atoms, 5×5×5 k-mesh): 77 s on 16 vCPUs (Intel Xeon).", "Our DFT code, DD-RSH-CAM's screened stand-in single point with band energies (8 atoms, 5×5×5 k-mesh, bands at 1 k-point): 88 s on 16 vCPUs (AMD EPYC).", "Our DFT code, r²SCAN single point (8 atoms, 4×4×4 k-mesh): 7 s on 4 vCPUs (AMD EPYC).", "Our DFT code, HSE06 single point with band energies (8 atoms, 5×5×5 k-mesh, bands at 1 k-point): 70 s on 16 vCPUs (AMD EPYC).", "Our DFT code, r²SCAN single point with band energies (8 atoms, 128 k-points, bands at 4 k-points): 10 s on 4 vCPUs (AMD EPYC).", "Our DFT code, r²SCAN DFPT permittivity and Born charges with their ground state (8 atoms, 4×4×4 k-mesh): 12 min on 4 vCPUs (AMD EPYC).", "Our DFT code, r²SCAN DFPT Γ-point phonons with their ground state (8 atoms, 4×4×4 k-mesh): 11 min on 16 vCPUs (AMD EPYC).", "pydefect, finite-size charge corrections, 7 runs: 2 to 3 s each on 4 vCPUs (AMD EPYC), summing to 15 s.", "Its runs, timed or not, include those on the perfect crystal, and the semilocal search for the defect's structures."]}}